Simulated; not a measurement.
{"material": "amorphous La₀.₈Mg₀.₂O₁.₄ on Ga₂AsSb", "family": "amorphous insulators on silicon, germanium and other cubic channels", "design": {"channel": "Ga2AsSb", "host": "La", "guest": "Mg", "share": 0.2, "nitrogen": 0}, "what": "one periodic stack of amorphous La₀.₈Mg₀.₂O₁.₄ and Ga₂AsSb(001), with two interfaces", "formula": "Ga48La44Mg11As20O89Sb20", "method": "A stack is periodic, with two abrupt interfaces on Ga₂AsSb(001), and has no native oxide, interlayer, hydrogen or fixed charge. Both of the channel's faces end in Ga. The insulator has just enough extra anions to take the electrons of the faces' cut bonds. The channel is an unstrained, ordered cell of eight atoms, and not a random alloy. The insulator was melted and quenched between the faces by the learned potential PET-MAD, with every mass set to 25 u, under restraints that keep the channel whole, its back bonds free of anions, the anions apart and the film unpolarised. Then r²SCAN relaxed it for up to about eight steps at one k-point, with the channel's inner planes held, and lined up the two sides by the potentials at their atoms. The insulator's edges are medians over 6 cells of the glass alone, which PET-MAD quenched and r²SCAN relaxed. They are from PBE0 with 1/ε∞ of exact exchange, in one snapshot of PET-MAD's zero-point and 300 K vibrations. The channel's edges are HSE06's at r²SCAN's lattice, with the valence edge raised as spin–orbit coupling raises r²SCAN's. The code is our DFT code, but for the channel's lattice and spin–orbit shift and the glass's ε∞, which are VASP's.", "check_against_measurements": {"summary": "This method failed its check, against internal photoemission from one group on 12 channels and photoemission from seven groups on silicon. Between channels, a change in the insulator's conduction edge over the channel's valence edge was 0.68 eV off (root mean square), where 0.5 was allowed and predicting no change gives 0.70. A change of insulator was 0.69 eV off for electrons, against 0.64, and 0.87 for holes, against 0.92. Without silica, both were about twice as far off as predicting no change. Against internal photoemission, the conduction edges of insulators other than silica lay 0.5 eV too low on silicon, on average, and 0.5 eV too high on germanium. Barriers for holes were 0.7 eV too high on average, and Al₂O₃'s and HfO₂'s on silicon 0.9 to 2.3 eV too high. Nine of the alloy channels weren't compared, SiGe among them. The channel's gap, which the barrier for electrons subtracts, is unchecked, as are the density, the permittivity and the bonds.", "properties": {}}, "caveats": ["The potential feels no long-range field, and it sets where the ions near the interface end up, and so the interface's dipole. Melting eight pairs again in r²SCAN moved their mean barriers by up to 0.7 eV, and the standard errors leave that out.", "A stack has a gap if r²SCAN gives it over 0.3 eV at its one k-point. The others are averaged in, and the mean is unsound if they are the majority.", "By our own rule, a cell is partly crystallised if its cations' strongest Bragg peak is over half a perfect crystal's. Glassy ones have 0.15 to 0.4 of it, and some lie between.", "The hybrid's gaps of these glasses can miss those of real films by about 2 eV either way. Silica's is 9.9 eV against a measured 8.9 (Afanas'ev and Stesmans, 2000)."], "this_stack": {"electron_barrier_ev": 2.85, "hole_barrier_ev": 1.939, "r2scan_gap_at_one_k_point_ev": 0.099}, "mean_of_all_stacks": {"electron_barrier_ev": 2.457, "hole_barrier_ev": 2.331, "percent_with_a_gap": 80.0}, "partly_crystallised": false, "strongest_bragg_peak_of_the_cations": 0.235, "mean_atom_of_the_channel_faces": {"bonds_to_insulator_anions": 1.875, "bonds_to_insulator_cations": 0.125, "bonds_along_the_face": 0.25, "share_with_under_four_bonds": 0.0}, "largest_force_left_ev_angstrom": 0.233, "quench_ps": 14.4, "structure_from_learned_potential": {"lattice_angstrom": [[11.814, 0.0, 0.0], [0.0, 11.814, 0.0], [0.0, 0.0, 33.099]], "sites_fractional": [["Ga", 0.0334, 0.0344, 0.4451], ["Ga", 0.2375, 0.2448, 0.4415], ["Ga", 0.9894, 0.5017, 0.4647], ["Ga", 0.2531, 0.8023, 0.4499], ["Ga", 0.4933, 0.9683, 0.4427], ["Ga", 0.7666, 0.306, 0.4486], ["Ga", 0.5556, 0.5809, 0.4457], ["Ga", 0.7182, 0.7268, 0.4419], ["As", 0.1184, 0.3776, 0.4023], ["Sb", 0.3868, 0.1262, 0.4014], ["As", 0.1292, 0.8944, 0.3995], ["Sb", 0.3599, 0.6311, 0.4067], ["As", 0.6276, 0.4009, 0.4037], ["Sb", 0.8713, 0.1405, 0.4043], ["As", 0.6272, 0.8704, 0.3976], ["Sb", 0.89, 0.6257, 0.4053], ["Ga", 0.0121, 0.2528, 0.3573], ["Ga", 0.2482, 0.0087, 0.3553], ["Ga", 0.0137, 0.7552, 0.3582], ["Ga", 0.2385, 0.4975, 0.3586], ["Ga", 0.5187, 0.2598, 0.3588], ["Ga", 0.7447, 0.0055, 0.3577], ["Ga", 0.5023, 0.7452, 0.3573], ["Ga", 0.7503, 0.5093, 0.3578], ["As", 0.125, 0.125, 0.3123], ["Sb", 0.375, 0.375, 0.3123], ["As", 0.125, 0.625, 0.3123], ["Sb", 0.375, 0.875, 0.3123], ["As", 0.625, 0.125, 0.3123], ["Sb", 0.875, 0.375, 0.3123], ["As", 0.625, 0.625, 0.3123], ["Sb", 0.875, 0.875, 0.3123], ["Ga", 0.0087, 0.0, 0.2677], ["Ga", 0.2413, 0.25, 0.2677], ["Ga", 0.0087, 0.5, 0.2677], ["Ga", 0.2413, 0.75, 0.2677], ["Ga", 0.5087, 0.0, 0.2677], ["Ga", 0.7413, 0.25, 0.2677], ["Ga", 0.5087, 0.5, 0.2677], ["Ga", 0.7413, 0.75, 0.2677], ["As", 0.125, 0.375, 0.2231], ["Sb", 0.375, 0.125, 0.2231], ["As", 0.125, 0.875, 0.2231], ["Sb", 0.375, 0.625, 0.2231], ["As", 0.625, 0.375, 0.2231], ["Sb", 0.875, 0.125, 0.2231], ["As", 0.625, 0.875, 0.2231], ["Sb", 0.875, 0.625, 0.2231], ["Ga", 0.0087, 0.25, 0.1785], ["Ga", 0.2413, 0.0, 0.1785], ["Ga", 0.0087, 0.75, 0.1785], ["Ga", 0.2413, 0.5, 0.1785], ["Ga", 0.5087, 0.25, 0.1785], ["Ga", 0.7413, 0.0, 0.1785], ["Ga", 0.5087, 0.75, 0.1785], ["Ga", 0.7413, 0.5, 0.1785], ["As", 0.125, 0.125, 0.1338], ["Sb", 0.375, 0.375, 0.1338], ["As", 0.125, 0.625, 0.1338], ["Sb", 0.375, 0.875, 0.1338], ["As", 0.625, 0.125, 0.1338], ["Sb", 0.875, 0.375, 0.1338], ["As", 0.625, 0.625, 0.1338], ["Sb", 0.875, 0.875, 0.1338], ["Ga", 0.016, 0.9929, 0.0873], ["Ga", 0.2437, 0.2424, 0.0873], ["Ga", 0.0114, 0.5001, 0.0895], ["Ga", 0.2384, 0.7521, 0.089], ["Ga", 0.5055, 0.002, 0.0895], ["Ga", 0.7519, 0.2381, 0.0884], ["Ga", 0.5174, 0.4957, 0.0876], ["Ga", 0.7455, 0.7431, 0.0897], ["As", 0.125, 0.3726, 0.0452], ["Sb", 0.3741, 0.1113, 0.0376], ["As", 0.1404, 0.8805, 0.0439], ["Sb", 0.3909, 0.6363, 0.0451], ["As", 0.6424, 0.3638, 0.0434], ["Sb", 0.8858, 0.1208, 0.04], ["As", 0.6264, 0.8733, 0.0494], ["Sb", 0.8725, 0.6143, 0.0427], ["Ga", 0.9726, 0.2962, 0.9959], ["Ga", 0.3244, 0.9734, 0.9722], ["Ga", 0.0329, 0.7374, 0.0062], ["Ga", 0.24, 0.5141, 0.0079], ["Ga", 0.5474, 0.2152, 1.0], ["Ga", 0.7262, 0.9999, 0.0035], ["Ga", 0.5127, 0.7799, 0.9968], ["Ga", 0.806, 0.43, 0.9954], ["La", 0.9556, 0.1874, 0.8874], ["O", 0.7547, 0.4083, 0.6965], ["O", 0.9481, 0.0999, 0.6271], ["Mg", 0.0483, 0.2309, 0.6149], ["O", 0.9263, 0.8264, 0.6592], ["O", 0.8677, 0.4348, 0.5688], ["O", 0.5353, 0.4776, 0.894], ["Mg", 0.9692, 0.0381, 0.5716], ["La", 0.3307, 0.4897, 0.8713], ["Mg", 0.2828, 0.7738, 0.8415], ["O", 0.0162, 0.2552, 0.7354], ["La", 0.7224, 0.0813, 0.8231], ["O", 0.3256, 0.3076, 0.4811], ["La", 0.5171, 0.8136, 0.8896], ["O", 0.1034, 0.4566, 0.7526], ["O", 0.9643, 0.5645, 0.8196], ["O", 0.5657, 0.7221, 0.8234], ["La", 0.3068, 0.1195, 0.6917], ["La", 0.7926, 0.7218, 0.9519], ["La", 0.759, 0.2388, 0.5936], ["La", 0.7721, 0.5748, 0.5313], ["O", 0.2108, 0.8985, 0.9477], ["O", 0.9871, 0.7555, 0.9525], ["O", 0.8397, 0.9303, 0.5606], ["La", 0.0529, 0.0657, 0.7731], ["La", 0.4979, 0.2188, 0.5125], ["O", 0.5918, 0.971, 0.7865], ["O", 0.4321, 0.1878, 0.641], ["O", 0.8811, 0.3867, 0.4746], ["O", 0.7535, 0.2002, 0.9061], ["O", 0.3976, 0.8761, 0.5602], ["La", 0.611, 0.0341, 0.7114], ["La", 0.9747, 0.8067, 0.5234], ["La", 0.0319, 0.269, 0.5183], ["Mg", 0.4056, 0.5637, 0.687], ["La", 0.6971, 0.5723, 0.7267], ["O", 0.1185, 0.0819, 0.8702], ["O", 0.2914, 0.6155, 0.7261], ["O", 0.6974, 0.1785, 0.7526], ["Mg", 0.0258, 0.694, 0.668], ["O", 0.3625, 0.6919, 0.8893], ["O", 0.6016, 0.9028, 0.6401], ["O", 0.936, 0.3256, 0.6483], ["La", 0.0577, 0.5386, 0.5692], ["La", 0.3112, 0.8198, 0.7098], ["O", 0.3093, 0.9622, 0.6413], ["La", 0.2267, 0.9982, 0.5332], ["La", 0.393, 0.9963, 0.7955], ["La", 0.0673, 0.9631, 0.6578], ["O", 0.7324, 0.4831, 0.9501], ["O", 0.315, 0.8217, 0.7829], ["O", 0.1643, 0.7774, 0.661], ["O", 0.1399, 0.1383, 0.4682], ["La", 0.3062, 0.2901, 0.5979], ["O", 0.7195, 0.4516, 0.7963], ["La", 0.855, 0.198, 0.697], ["La", 0.5335, 0.7934, 0.518], ["O", 0.4252, 0.984, 0.7231], ["La", 0.1013, 0.6382, 0.7756], ["O", 0.315, 0.4612, 0.9618], ["O", 0.7999, 0.7397, 0.8848], ["O", 0.7591, 0.7158, 0.7746], ["O", 0.8556, 0.0138, 0.8777], ["O", 0.2693, 0.5932, 0.5656], ["O", 0.9761, 0.663, 0.7224], ["Mg", 0.7335, 0.0353, 0.9193], ["La", 0.7596, 0.0441, 0.5082], ["La", 0.4938, 0.156, 0.9001], ["O", 0.111, 0.1352, 0.5634], ["O", 0.3305, 0.0906, 0.934], ["O", 0.025, 0.5501, 0.6403], ["O", 0.6844, 0.233, 0.4871], ["O", 0.1712, 0.8125, 0.4963], ["La", 0.9609, 0.8601, 0.8649], ["O", 0.6443, 0.413, 0.6115], ["La", 0.0843, 0.404, 0.6849], ["O", 0.7403, 0.7785, 0.494], ["O", 0.4245, 0.2493, 0.7306], ["Mg", 0.2062, 0.2071, 0.8492], ["La", 0.4841, 0.0228, 0.6041], ["O", 0.6317, 0.1011, 0.9757], ["La", 0.1875, 0.7048, 0.9293], ["O", 0.3677, 0.1328, 0.555], ["O", 0.0536, 0.2544, 0.9509], ["O", 0.4289, 0.3871, 0.5518], ["La", 0.8211, 0.4988, 0.6355], ["La", 0.2561, 0.3408, 0.7725], ["La", 0.5698, 0.3239, 0.7783], ["O", 0.4292, 0.6927, 0.6476], ["O", 0.4998, 0.5894, 0.4991], ["O", 0.6915, 0.8676, 0.7168], ["O", 0.1471, 0.8214, 0.8703], ["O", 0.3655, 0.9264, 0.861], ["O", 0.4034, 0.4211, 0.8045], ["O", 0.2498, 0.1514, 0.7944], ["La", 0.5524, 0.3274, 0.673], ["La", 0.2531, 0.2705, 0.9514], ["O", 0.5651, 0.9999, 0.4908], ["La", 0.4987, 0.5428, 0.5935], ["O", 0.6052, 0.0022, 0.8831], ["O", 0.4031, 0.4406, 0.644], ["O", 0.6288, 0.684, 0.5678], ["O", 0.2589, 0.6141, 0.8184], ["La", 0.7096, 0.3699, 0.8858], ["O", 0.703, 0.6547, 0.6615], ["O", 0.5224, 0.4834, 0.7238], ["O", 0.1743, 0.9844, 0.7193], ["O", 0.1549, 0.5318, 0.8968], ["O", 0.0935, 0.8997, 0.5745], ["O", 0.1146, 0.3566, 0.5785], ["O", 0.9503, 0.6123, 0.5035], ["O", 0.766, 0.9156, 0.9591], ["O", 0.4961, 0.2897, 0.9542], ["O", 0.1215, 0.3433, 0.8303], ["O", 0.4482, 0.8817, 0.9627], ["La", 0.2814, 0.7739, 0.6052], ["O", 0.627, 0.1294, 0.5617], ["O", 0.91, 0.1758, 0.8134], ["O", 0.8991, 0.3787, 0.8678], ["O", 0.9729, 0.8907, 0.7956], ["O", 0.5202, 0.7238, 0.7298], ["O", 0.9346, 0.0245, 0.7172], ["O", 0.3141, 0.2796, 0.8863], ["O", 0.6852, 0.1747, 0.6576], ["La", 0.3148, 0.4935, 0.5056], ["Mg", 0.6162, 0.8101, 0.7709], ["La", 0.7562, 0.6234, 0.8316], ["O", 0.3896, 0.8679, 0.4655], ["O", 0.5949, 0.23, 0.8401], ["La", 0.7723, 0.8141, 0.6139], ["La", 0.937, 0.3633, 0.7919], ["La", 0.4246, 0.6196, 0.7803], ["Mg", 0.5758, 0.7678, 0.6749], ["Mg", 0.2238, 0.969, 0.8935], ["O", 0.8799, 0.6744, 0.5777], ["O", 0.8802, 0.1679, 0.5443], ["O", 0.9664, 0.9835, 0.4912], ["O", 0.5864, 0.6966, 0.9572], ["La", 0.5234, 0.4974, 0.9595], ["O", 0.1407, 0.6258, 0.9941], ["La", 0.877, 0.8352, 0.7331], ["O", 0.1783, 0.2462, 0.6546], ["O", 0.1107, 0.4554, 0.4978], ["Mg", 0.0402, 0.4716, 0.8636]]}, "structure_after_r2scan": {"lattice_angstrom": [[11.814, 0.0, 0.0], [0.0, 11.814, 0.0], [0.0, 0.0, 33.099]], "sites_fractional": [["Ga", 0.022, 0.028, 0.4462], ["Ga", 0.225, 0.2362, 0.4447], ["Ga", 0.9789, 0.4943, 0.4667], ["Ga", 0.2422, 0.7987, 0.4504], ["Ga", 0.4828, 0.9603, 0.4433], ["Ga", 0.7557, 0.297, 0.4492], ["Ga", 0.5473, 0.5757, 0.4447], ["Ga", 0.7091, 0.7227, 0.4425], ["As", 0.1182, 0.3714, 0.4009], ["Sb", 0.3799, 0.1231, 0.4019], ["As", 0.1218, 0.8928, 0.3989], ["Sb", 0.353, 0.6314, 0.4051], ["As", 0.622, 0.3972, 0.4031], ["Sb", 0.8666, 0.1393, 0.4034], ["As", 0.6235, 0.8696, 0.397], ["Sb", 0.8859, 0.6224, 0.4051], ["Ga", 0.0086, 0.2491, 0.3571], ["Ga", 0.2449, 0.0057, 0.3559], ["Ga", 0.0105, 0.7515, 0.3586], ["Ga", 0.2361, 0.4961, 0.3584], ["Ga", 0.5151, 0.2569, 0.3597], ["Ga", 0.7421, 0.0037, 0.3579], ["Ga", 0.5006, 0.7429, 0.3576], ["Ga", 0.7469, 0.506, 0.3581], ["As", 0.125, 0.125, 0.3123], ["Sb", 0.375, 0.375, 0.3123], ["As", 0.125, 0.625, 0.3123], ["Sb", 0.375, 0.875, 0.3123], ["As", 0.625, 0.125, 0.3123], ["Sb", 0.875, 0.375, 0.3123], ["As", 0.625, 0.625, 0.3123], ["Sb", 0.875, 0.875, 0.3123], ["Ga", 0.0087, 0.0, 0.2677], ["Ga", 0.2413, 0.25, 0.2677], ["Ga", 0.0087, 0.5, 0.2677], ["Ga", 0.2413, 0.75, 0.2677], ["Ga", 0.5087, 0.0, 0.2677], ["Ga", 0.7413, 0.25, 0.2677], ["Ga", 0.5087, 0.5, 0.2677], ["Ga", 0.7413, 0.75, 0.2677], ["As", 0.125, 0.375, 0.2231], ["Sb", 0.375, 0.125, 0.2231], ["As", 0.125, 0.875, 0.2231], ["Sb", 0.375, 0.625, 0.2231], ["As", 0.625, 0.375, 0.2231], ["Sb", 0.875, 0.125, 0.2231], ["As", 0.625, 0.875, 0.2231], ["Sb", 0.875, 0.625, 0.2231], ["Ga", 0.0087, 0.25, 0.1785], ["Ga", 0.2413, 0.0, 0.1785], ["Ga", 0.0087, 0.75, 0.1785], ["Ga", 0.2413, 0.5, 0.1785], ["Ga", 0.5087, 0.25, 0.1785], ["Ga", 0.7413, 0.0, 0.1785], ["Ga", 0.5087, 0.75, 0.1785], ["Ga", 0.7413, 0.5, 0.1785], ["As", 0.125, 0.125, 0.1338], ["Sb", 0.375, 0.375, 0.1338], ["As", 0.125, 0.625, 0.1338], ["Sb", 0.375, 0.875, 0.1338], ["As", 0.625, 0.125, 0.1338], ["Sb", 0.875, 0.375, 0.1338], ["As", 0.625, 0.625, 0.1338], ["Sb", 0.875, 0.875, 0.1338], ["Ga", 0.014, 0.9989, 0.0875], ["Ga", 0.2441, 0.2423, 0.0869], ["Ga", 0.0128, 0.4997, 0.0898], ["Ga", 0.2398, 0.7526, 0.0894], ["Ga", 0.5025, 0.0067, 0.0894], ["Ga", 0.7477, 0.239, 0.089], ["Ga", 0.5153, 0.4971, 0.0882], ["Ga", 0.7449, 0.7425, 0.0899], ["As", 0.1214, 0.3705, 0.0458], ["Sb", 0.3697, 0.1129, 0.0379], ["As", 0.136, 0.8805, 0.0443], ["Sb", 0.39, 0.6388, 0.0463], ["As", 0.6319, 0.3606, 0.0444], ["Sb", 0.8771, 0.1184, 0.0406], ["As", 0.6219, 0.8716, 0.0519], ["Sb", 0.8796, 0.6204, 0.0437], ["Ga", 0.9624, 0.2938, 0.9976], ["Ga", 0.3046, 0.9595, 0.9737], ["Ga", 0.0379, 0.7373, 0.002], ["Ga", 0.2418, 0.5103, 0.0109], ["Ga", 0.5444, 0.2178, 0.9961], ["Ga", 0.7191, 0.9938, 0.0046], ["Ga", 0.5074, 0.7857, 0.9979], ["Ga", 0.7953, 0.4361, 0.0006], ["La", 0.9463, 0.1683, 0.8845], ["O", 0.7379, 0.388, 0.6967], ["O", 0.9305, 0.0874, 0.629], ["Mg", 0.0366, 0.2174, 0.6175], ["O", 0.9052, 0.801, 0.6624], ["O", 0.8621, 0.4133, 0.5669], ["O", 0.5421, 0.4851, 0.8923], ["Mg", 0.9522, 0.0256, 0.5736], ["La", 0.3434, 0.4654, 0.8704], ["Mg", 0.286, 0.7498, 0.842], ["O", 0.0056, 0.2307, 0.7361], ["La", 0.7088, 0.0621, 0.8237], ["O", 0.3181, 0.296, 0.4823], ["La", 0.5072, 0.8002, 0.8904], ["O", 0.0924, 0.4336, 0.7581], ["O", 0.9749, 0.5608, 0.8285], ["O", 0.4784, 0.7504, 0.8216], ["La", 0.291, 0.1043, 0.6941], ["La", 0.7854, 0.7109, 0.9505], ["La", 0.7434, 0.2174, 0.5959], ["La", 0.7627, 0.5558, 0.5325], ["O", 0.2054, 0.8647, 0.9497], ["O", 0.9826, 0.739, 0.9497], ["O", 0.8259, 0.9142, 0.5619], ["La", 0.0397, 0.0423, 0.7717], ["La", 0.4868, 0.207, 0.5155], ["O", 0.5807, 0.9554, 0.7862], ["O", 0.4163, 0.171, 0.6438], ["O", 0.8661, 0.3832, 0.4743], ["O", 0.7637, 0.1776, 0.9131], ["O", 0.3837, 0.8624, 0.5609], ["La", 0.5982, 0.0092, 0.7129], ["La", 0.9597, 0.7978, 0.524], ["La", 0.0096, 0.2632, 0.5227], ["Mg", 0.3882, 0.5454, 0.6879], ["La", 0.6866, 0.5542, 0.7282], ["O", 0.1042, 0.0511, 0.8717], ["O", 0.2694, 0.5877, 0.7271], ["O", 0.6814, 0.1618, 0.7526], ["Mg", 0.0093, 0.6728, 0.6714], ["O", 0.3545, 0.6682, 0.8957], ["O", 0.5861, 0.8825, 0.6413], ["O", 0.9244, 0.3107, 0.6509], ["La", 0.0468, 0.5273, 0.5718], ["La", 0.292, 0.8033, 0.7092], ["O", 0.295, 0.9435, 0.6422], ["La", 0.2118, 0.9922, 0.5365], ["La", 0.3787, 0.9601, 0.7968], ["La", 0.0441, 0.9412, 0.6588], ["O", 0.7293, 0.4866, 0.954], ["O", 0.2669, 0.8004, 0.7818], ["O", 0.1454, 0.7583, 0.6619], ["O", 0.1255, 0.1319, 0.47], ["La", 0.2953, 0.2816, 0.601], ["O", 0.7203, 0.4339, 0.7911], ["La", 0.8396, 0.1786, 0.6976], ["La", 0.5198, 0.7817, 0.5194], ["O", 0.4092, 0.9651, 0.7242], ["La", 0.1012, 0.6253, 0.777], ["O", 0.3207, 0.4485, 0.9677], ["O", 0.7825, 0.7239, 0.8839], ["O", 0.7243, 0.6883, 0.7834], ["O", 0.8456, 0.9911, 0.8756], ["O", 0.2499, 0.5832, 0.5654], ["O", 0.9575, 0.6365, 0.726], ["Mg", 0.7309, 0.015, 0.9189], ["La", 0.7441, 0.0274, 0.5091], ["La", 0.4676, 0.1229, 0.9018], ["O", 0.0919, 0.1237, 0.5654], ["O", 0.3007, 0.0884, 0.9419], ["O", 0.0131, 0.532, 0.6423], ["O", 0.6715, 0.2208, 0.4856], ["O", 0.157, 0.8144, 0.4952], ["La", 0.9542, 0.8401, 0.863], ["O", 0.6351, 0.3936, 0.6115], ["La", 0.0723, 0.3895, 0.6884], ["O", 0.7285, 0.775, 0.494], ["O", 0.4091, 0.2375, 0.733], ["Mg", 0.1967, 0.1708, 0.8486], ["La", 0.4688, 0.0078, 0.6068], ["O", 0.6214, 0.0925, 0.9795], ["La", 0.1753, 0.6684, 0.9247], ["O", 0.3535, 0.1226, 0.5573], ["O", 0.0303, 0.253, 0.9506], ["O", 0.4194, 0.3796, 0.5532], ["La", 0.8097, 0.4778, 0.6365], ["La", 0.2476, 0.3165, 0.7749], ["La", 0.5643, 0.3051, 0.7806], ["O", 0.4102, 0.6744, 0.6483], ["O", 0.4885, 0.5818, 0.4967], ["O", 0.6725, 0.8346, 0.7186], ["O", 0.1437, 0.7931, 0.8704], ["O", 0.3558, 0.9243, 0.867], ["O", 0.3979, 0.399, 0.8059], ["O", 0.239, 0.1231, 0.7933], ["La", 0.5394, 0.3087, 0.6761], ["La", 0.2228, 0.2853, 0.9434], ["O", 0.5491, 0.9914, 0.4916], ["La", 0.4954, 0.5298, 0.5978], ["O", 0.5968, 0.9849, 0.8852], ["O", 0.3926, 0.4236, 0.6459], ["O", 0.6173, 0.6704, 0.5671], ["O", 0.2526, 0.5869, 0.8234], ["La", 0.6942, 0.3401, 0.8941], ["O", 0.6783, 0.6295, 0.6596], ["O", 0.5104, 0.469, 0.7258], ["O", 0.1547, 0.9681, 0.7176], ["O", 0.1608, 0.4647, 0.9039], ["O", 0.0774, 0.8871, 0.5759], ["O", 0.1043, 0.3448, 0.5802], ["O", 0.9395, 0.6041, 0.5044], ["O", 0.7622, 0.906, 0.962], ["O", 0.5203, 0.2875, 0.947], ["O", 0.0974, 0.3018, 0.8339], ["O", 0.4431, 0.8909, 0.9656], ["La", 0.2651, 0.7593, 0.6057], ["O", 0.6124, 0.1121, 0.5624], ["O", 0.8935, 0.1543, 0.8128], ["O", 0.8778, 0.3712, 0.867], ["O", 0.9614, 0.8643, 0.7948], ["O", 0.4903, 0.7106, 0.7299], ["O", 0.9102, 0.9993, 0.719], ["O", 0.3103, 0.253, 0.8818], ["O", 0.6686, 0.1522, 0.6589], ["La", 0.3059, 0.4822, 0.5079], ["Mg", 0.5902, 0.7909, 0.7735], ["La", 0.7815, 0.5791, 0.8356], ["O", 0.3835, 0.8533, 0.4634], ["O", 0.5891, 0.2144, 0.8451], ["La", 0.7545, 0.7927, 0.6151], ["La", 0.926, 0.3367, 0.7912], ["La", 0.4088, 0.5967, 0.7783], ["Mg", 0.5573, 0.7472, 0.6758], ["Mg", 0.2073, 0.9395, 0.8956], ["O", 0.8659, 0.6531, 0.5794], ["O", 0.8626, 0.1512, 0.545], ["O", 0.9461, 0.9708, 0.489], ["O", 0.5797, 0.698, 0.9597], ["La", 0.5179, 0.503, 0.9578], ["O", 0.1438, 0.6225, 0.9945], ["La", 0.8563, 0.8091, 0.7363], ["O", 0.1666, 0.2356, 0.6568], ["O", 0.1, 0.4421, 0.4971], ["Mg", 0.0393, 0.4394, 0.8654]]}, "definitions": "The barrier for holes is the channel's valence edge less the insulator's, and that for electrons is the insulator's conduction edge less the channel's. By our own rule, the glass's valence edge passes over one filled level for every 20 anions, which in oxides usually puts it 0.2 to 0.7 eV under the highest, and with nitrogen can put it further. Its conduction edge passes over up to as many empty levels that are spread over fewer than ten atoms.", "run_times": ["r²SCAN and HSE06 on the channel's crystal in our DFT code (8 atoms): 91 s on 16 vCPUs (AMD EPYC).", "melt, quench and vibrations of the glass with PET-MAD, 6 runs (96 atoms): 672 to 782 s each on 4 vCPUs (Intel Xeon).", "r²SCAN relaxation of the glass in our DFT code, 6 runs (96 atoms): 94 to 1,003 s each on 16 vCPUs (AMD EPYC).", "levels of the glass in our DFT code, once with HSE06 and twice with dielectric-dependent PBE0, 6 runs (96 atoms): 298 to 543 s each on 16 vCPUs (AMD EPYC, Intel Xeon).", "melt and quench of the insulator on the channel with PET-MAD, 10 runs (232 atoms): 856 to 1,447 s each on 16 vCPUs (AMD EPYC, Intel Xeon).", "r²SCAN relaxation of the stack in our DFT code, 10 runs (232 atoms): 321 to 669 s each on 16 vCPUs (Intel Xeon)."]}